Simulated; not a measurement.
{"formula": "Cu14Sc14O37", "space_group": "P1", "property": "relaxed structure and formation energy", "method": {"name": "r²SCAN", "program": "dft", "known_error": "On oxides and halides in our tests, it missed measured formation enthalpies by 0.07 eV per atom and volumes by 1% on average. Its competing phases and elements may have used any of our builds. Put on one zero, their energies agreed within 0.13 meV per atom in nine of ten, but about one magnetic run in fifty ended in another state."}, "notes": ["DFT took every step of the relaxation. No distortion of lower symmetry was looked for, except any that an order of spins or orbitals brings, so the crystal may be unstable against one.", "The hull is built from a list of measured and predicted phases of these elements, in the same method. Most of those were relaxed by a learned potential and then loosely by DFT, which in a few left the potential's cell as it was.", "In our tests the cohesive energies of 22 transition metals missed by 0.4 eV per atom on average, and a compound carries its elements' errors in proportion.", "The states at the Fermi level are averaged over about 0.1 eV.", "A label such as Cu1 counts that element's sites, in the structure's order.", "The formation energy is relative to fcc Cu, hcp Sc (ferromagnetic in r²SCAN, unlike the real metal; the moments lower that metal by about 40 meV per Sc atom) and O₂ molecules.", "Without a U, r²SCAN can turn an insulating oxide or halide with moments into a metal.", "r²SCAN can give a metal moments that are too large, or that the real one lacks, and can choose the wrong order."], "caution": "Some of these results are doubtful; see the notes after them.", "structure": {"cell": {"a": 5.921, "b": 6.729, "c": 39.186, "alpha": 88.2, "beta": 86.64, "gamma": 73.57}, "sites": [["Cu", "1a", 0, 0, 0], ["Cu", "1a", 0, 0.4999, 0], ["Cu", "1a", 0.089, 0.6968, 0.0728], ["Cu", "1a", 0.09, 0.1978, 0.0727], ["Cu", "1a", 0.1811, 0.8959, 0.1454], ["Cu", "1a", 0.1853, 0.3913, 0.1467], ["Cu", "1a", 0.2394, 0.1291, 0.215], ["Cu", "1a", 0.2387, 0.6068, 0.2176], ["Cu", "1a", 0.2638, 0.3436, 0.2873], ["Cu", "1a", 0.2663, 0.8434, 0.2883], ["Cu", "1a", 0.3432, 0.0729, 0.3534], ["Cu", "1a", 0.3435, 0.5715, 0.3533], ["Cu", "1a", 0.4556, 0.2769, 0.4334], ["Cu", "1a", 0.4558, 0.7771, 0.4333], ["Cu", "1a", 0.5096, 0.0014, 0.4994], ["Cu", "1a", 0.5096, 0.5015, 0.4994], ["Cu", "1a", 0.563, 0.2259, 0.5664], ["Cu", "1a", 0.5631, 0.7258, 0.5665], ["Cu", "1a", 0.6384, 0.4437, 0.6427], ["Cu", "1a", 0.6384, 0.9429, 0.6431], ["Cu", "1a", 0.6763, 0.1688, 0.7139], ["Cu", "1a", 0.6772, 0.6743, 0.7129], ["Cu", "1a", 0.7389, 0.3883, 0.7767], ["Cu", "1a", 0.7468, 0.8811, 0.7847], ["Cu", "1a", 0.8166, 0.6084, 0.8541], ["Cu", "1a", 0.8189, 0.1028, 0.8552], ["Cu", "1a", 0.9101, 0.8021, 0.9274], ["Cu", "1a", 0.9109, 0.3032, 0.9273], ["Sc", "1a", 0.0227, 0.1299, 0.4617], ["Sc", "1a", 0.0227, 0.6301, 0.4616], ["Sc", "1a", 0.11, 0.0822, 0.6061], ["Sc", "1a", 0.1103, 0.5819, 0.6061], ["Sc", "1a", 0.1621, 0.3056, 0.6765], ["Sc", "1a", 0.1628, 0.8061, 0.6765], ["Sc", "1a", 0.1729, 0.5368, 0.7489], ["Sc", "1a", 0.1784, 0.035, 0.7493], ["Sc", "1a", 0.2472, 0.7561, 0.8211], ["Sc", "1a", 0.2977, 0.2401, 0.8187], ["Sc", "1a", 0.321, 0.9649, 0.8934], ["Sc", "1a", 0.4106, 0.4404, 0.8897], ["Sc", "1a", 0.412, 0.1636, 0.9655], ["Sc", "1a", 0.4988, 0.6386, 0.9621], ["Sc", "1a", 0.5011, 0.3613, 0.0378], ["Sc", "1a", 0.5881, 0.5594, 0.1102], ["Sc", "1a", 0.5881, 0.8363, 0.0345], ["Sc", "1a", 0.6791, 0.0351, 0.1065], ["Sc", "1a", 0.7028, 0.7582, 0.1803], ["Sc", "1a", 0.7507, 0.4818, 0.2509], ["Sc", "1a", 0.7526, 0.245, 0.1787], ["Sc", "1a", 0.758, 0.9805, 0.251], ["Sc", "1a", 0.7663, 0.2181, 0.3232], ["Sc", "1a", 0.7677, 0.7177, 0.3233], ["Sc", "1a", 0.9004, 0.4229, 0.3925], ["Sc", "1a", 0.9011, 0.9231, 0.3924], ["Sc", "1a", 0.9954, 0.3734, 0.5367], ["Sc", "1a", 0.9955, 0.8732, 0.5368], ["O", "1a", 0.0228, 0.1486, 0.3627], ["O", "1a", 0.0233, 0.6478, 0.3626], ["O", "1a", 0.0413, 0.2379, 0.9821], ["O", "1a", 0.0487, 0.9596, 0.0907], ["O", "1a", 0.0648, 0.3082, 0.7782], ["O", "1a", 0.0755, 0.8057, 0.776], ["O", "1a", 0.1293, 0.4355, 0.0545], ["O", "1a", 0.1305, 0.3587, 0.4312], ["O", "1a", 0.1306, 0.8588, 0.4313], ["O", "1a", 0.1362, 0.044, 0.8467], ["O", "1a", 0.145, 0.5111, 0.8493], ["O", "1a", 0.1478, 0.1489, 0.1671], ["O", "1a", 0.1838, 0.0811, 0.5108], ["O", "1a", 0.1838, 0.5812, 0.5107], ["O", "1a", 0.2197, 0.6313, 0.1279], ["O", "1a", 0.2306, 0.2511, 0.9186], ["O", "1a", 0.2391, 0.7039, 0.9216], ["O", "1a", 0.2446, 0.3036, 0.5781], ["O", "1a", 0.2446, 0.8037, 0.5782], ["O", "1a", 0.3189, 0.449, 0.9914], ["O", "1a", 0.3223, 0.0216, 0.649], ["O", "1a", 0.3226, 0.5211, 0.6489], ["O", "1a", 0.3289, 0.9018, 0.9943], ["O", "1a", 0.3524, 0.2498, 0.7203], ["O", "1a", 0.3547, 0.7505, 0.7196], ["O", "1a", 0.3655, 0.3207, 0.3354], ["O", "1a", 0.3657, 0.8203, 0.336], ["O", "1a", 0.4071, 0.6462, 0.0643], ["O", "1a", 0.4166, 0.964, 0.7909], ["O", "1a", 0.4186, 0.0995, 0.0671], ["O", "1a", 0.4205, 0.4684, 0.7899], ["O", "1a", 0.4207, 0.0317, 0.455], ["O", "1a", 0.4207, 0.5317, 0.4549], ["O", "1a", 0.4916, 0.703, 0.8608], ["O", "1a", 0.5004, 0.1591, 0.8614], ["O", "1a", 0.5001, 0.8413, 0.1382], ["O", "1a", 0.5116, 0.2952, 0.1391], ["O", "1a", 0.5536, 0.5335, 0.2069], ["O", "1a", 0.5598, 0.0433, 0.2081], ["O", "1a", 0.5815, 0.9005, 0.9329], ["O", "1a", 0.584, 0.2664, 0.2758], ["O", "1a", 0.5852, 0.769, 0.2756], ["O", "1a", 0.5927, 0.3538, 0.9357], ["O", "1a", 0.5966, 0.4718, 0.5438], ["O", "1a", 0.5966, 0.9715, 0.5439], ["O", "1a", 0.6657, 0.4883, 0.354], ["O", "1a", 0.6662, 0.9885, 0.3541], ["O", "1a", 0.671, 0.0982, 0.0057], ["O", "1a", 0.681, 0.551, 0.0086], ["O", "1a", 0.7611, 0.2959, 0.0783], ["O", "1a", 0.7631, 0.1277, 0.7609], ["O", "1a", 0.7692, 0.6379, 0.7596], ["O", "1a", 0.7697, 0.7487, 0.0814], ["O", "1a", 0.7732, 0.1994, 0.4218], ["O", "1a", 0.7733, 0.6996, 0.4218], ["O", "1a", 0.7814, 0.3673, 0.8723], ["O", "1a", 0.8362, 0.4217, 0.4879], ["O", "1a", 0.8362, 0.9217, 0.488], ["O", "1a", 0.8498, 0.8509, 0.8342], ["O", "1a", 0.8554, 0.488, 0.151], ["O", "1a", 0.8622, 0.9564, 0.154], ["O", "1a", 0.8704, 0.5644, 0.9455], ["O", "1a", 0.889, 0.1444, 0.5665], ["O", "1a", 0.8891, 0.6443, 0.5665], ["O", "1a", 0.9207, 0.6918, 0.2241], ["O", "1a", 0.9237, 0.196, 0.2271], ["O", "1a", 0.9392, 0.4274, 0.2955], ["O", "1a", 0.942, 0.9258, 0.2958], ["O", "1a", 0.9516, 0.0403, 0.9096], ["O", "1a", 0.9521, 0.8665, 0.6337], ["O", "1a", 0.9525, 0.366, 0.6337], ["O", "1a", 0.9584, 0.7621, 0.0179], ["O", "1a", 0.9946, 0.0937, 0.701], ["O", "1a", 0.9961, 0.5933, 0.7004]], "relaxed_in": "r²SCAN", "before_relaxation": {"source": "a calculated one from the Materials Project", "space_group": "Cm", "cell": {"a": 11.47, "b": 3.431, "c": 39.715, "beta": 95.76}, "sites": [["Cu", "2a", 0, 0, 0], ["Cu", "2a", 0.0022, 0, 0.498], ["Cu", "2a", 0.1427, 0, 0.143], ["Cu", "2a", 0.1481, 0, 0.6459], ["Cu", "2a", 0.2814, 0, 0.782], ["Cu", "2a", 0.2896, 0, 0.2833], ["Cu", "2a", 0.4306, 0, 0.9289], ["Cu", "2a", 0.4355, 0, 0.4308], ["Cu", "2a", 0.5653, 0, 0.564], ["Cu", "2a", 0.5712, 0, 0.0715], ["Cu", "2a", 0.715, 0, 0.214], ["Cu", "2a", 0.7211, 0, 0.712], ["Cu", "2a", 0.8534, 0, 0.3539], ["Cu", "2a", 0.8572, 0, 0.8589], ["Sc", "2a", 0.0207, 0, 0.2488], ["Sc", "2a", 0.1405, 0, 0.3914], ["Sc", "2a", 0.1563, 0, 0.8893], ["Sc", "2a", 0.2674, 0, 0.5353], ["Sc", "2a", 0.2954, 0, 0.0331], ["Sc", "2a", 0.4375, 0, 0.1774], ["Sc", "2a", 0.4502, 0, 0.6762], ["Sc", "2a", 0.5661, 0, 0.8189], ["Sc", "2a", 0.5711, 0, 0.321], ["Sc", "2a", 0.7236, 0, 0.9612], ["Sc", "2a", 0.7378, 0, 0.4607], ["Sc", "2a", 0.8576, 0, 0.6055], ["Sc", "2a", 0.8675, 0, 0.1052], ["Sc", "2a", 0.9995, 0, 0.7483], ["O", "2a", 0.0087, 0, 0.3489], ["O", "2a", 0.0123, 0, 0.8475], ["O", "2a", 0.071, 0, 0.5437], ["O", "2a", 0.0741, 0, 0.0907], ["O", "2a", 0.1298, 0, 0.7915], ["O", "2a", 0.1363, 0, 0.296], ["O", "2a", 0.1598, 0, 0.9907], ["O", "2a", 0.1623, 0, 0.487], ["O", "2a", 0.2164, 0, 0.2365], ["O", "2a", 0.2683, 0, 0.9343], ["O", "2a", 0.2709, 0, 0.4305], ["O", "2a", 0.3025, 0, 0.1341], ["O", "2a", 0.3042, 0, 0.6345], ["O", "2a", 0.3549, 0, 0.8731], ["O", "2a", 0.4101, 0, 0.0779], ["O", "2a", 0.4117, 0, 0.5776], ["O", "2a", 0.4372, 0, 0.7768], ["O", "2a", 0.4489, 0, 0.2779], ["O", "2a", 0.5024, 0, 0.0184], ["O", "2a", 0.5539, 0, 0.2213], ["O", "2a", 0.5655, 0, 0.7234], ["O", "2a", 0.5904, 0, 0.4188], ["O", "2a", 0.5907, 0, 0.9183], ["O", "2a", 0.6464, 0, 0.6626], ["O", "2a", 0.6478, 0, 0.163], ["O", "2a", 0.6946, 0, 0.8602], ["O", "2a", 0.7022, 0, 0.3627], ["O", "2a", 0.7308, 0, 0.0625], ["O", "2a", 0.7309, 0, 0.5651], ["O", "2a", 0.8383, 0, 0.0061], ["O", "2a", 0.8429, 0, 0.509], ["O", "2a", 0.8769, 0, 0.2064], ["O", "2a", 0.8802, 0, 0.705], ["O", "2a", 0.9323, 0, 0.946], ["O", "2a", 0.9329, 0, 0.4524], ["O", "2a", 0.9819, 0, 0.1498], ["O", "2a", 0.9858, 0, 0.6468]]}}, "values": {"formation_energy_eV_per_atom": -2.331, "energy_above_hull_meV_per_atom": 79, "cohesive_energy_eV_per_atom": 5.65, "band_gap_eV": 0.0, "states_at_fermi_level_per_eV_per_atom": 0.1, "unenhanced_sommerfeld_coefficient_mJ_per_K2_per_mol_of_atoms": 0.23, "density_g_per_cm3": 4.69, "volume_Å3_per_atom": 11.5, "magnetic_order": "ferrimagnetic", "kind_of_order_is_decided_in_this_method": false, "net_moment_μB_per_formula_unit": 0.01, "dimensions_of_bonding": 3, "is_polar": true, "nearest_neighbours_Å": {"Cu–O": 1.8, "Sc–O": 2.04}, "neighbours": {"Cu1, Cu4, Cu6, Cu11, Cu23, Cu25 and Cu27": "4 O at 1.80 to 1.88 Å [CuO₄, with angles of 84 to 180°]", "Cu2, Cu3 and Cu28": "6 O (4 at 1.83 to 1.87 and 2 at 2.30 to 2.33 Å)", "Cu5 and Cu26": "5 O (4 at 1.82 to 1.88 and 1 at 2.30 to 2.31 Å) [distorted CuO₅ square pyramid]", "Cu7, Cu9 and Cu10": "3 O at 1.83 to 2.00 Å [CuO₃, flat, with angles of 84 to 176°]", "Cu8, Cu19 and Cu20": "2 O at 1.80 to 1.82 Å (174 to 176° apart)", "Cu12": "4 O at 1.81 to 1.84 Å [CuO₄, with angles of 87 to 168°]", "Cu13 to Cu18": "4 O at 1.83 to 1.91 Å [CuO₄, with angles of 85 to 180°]", "Cu21 and Cu22": "3 O at 1.84 to 1.93 Å [CuO₃, flat, with angles of 87 to 173°]", "Cu24": "5 O (2 at 1.88, 2 at 1.90 and 1 at 2.05 Å) [CuO₅ trigonal bipyramid]", "Sc1, Sc2, Sc7 to Sc9, Sc11 to Sc18, Sc21, Sc23, Sc24, Sc27 and Sc28": "7 O at 2.05 to 2.38 Å", "Sc3 to Sc6, Sc10, Sc19, Sc20, Sc22, Sc25 and Sc26": "6 O at 2.04 to 2.18 Å [ScO₆ octahedron, angles 76 to 108°]", "O1, O2, O5, O6, O8 to O11, O13, O14, O16 to O25, O28 to O31, O34 to O43, O46 to O50, O53 to O55, O57, O58, O60, O61, O63 to O68, O70, O71, O73 and O74": "1 Cu at 1.80 to 1.89 Å and 3 Sc at 2.04 to 2.27 Å", "O3, O4, O7, O15, O56, O62, O69 and O72": "3 Cu (2 at 1.80 to 1.87 and 1 at 2.30 to 2.33 Å, the nearest two 133 to 134° apart) and 1 Sc at 2.16 to 2.18 Å", "O12, O26, O44, O45, O51 and O52": "3 Cu at 1.81 to 2.00 Å and 1 Sc at 2.27 to 2.38 Å", "O27, O32 and O33": "3 Cu at 1.82 to 1.98 Å and 1 Sc at 2.26 to 2.31 Å", "O59": "3 Cu (1 at 1.84, 1 at 1.86 and 1 at 2.05 Å) and 1 Sc at 2.29 Å"}, "shortest_distances_of_other_pairs_Å": {"Cu–Cu": 3.0, "Cu–Sc": 3.08, "Sc–Sc": 3.26}, "lowest_mixture_of_other_formulas": [{"formula": "Sc2O3", "space_group": "Ia-3", "share_of_atoms": 0.538, "formation_energy_eV_per_atom": -3.857, "structure_is_from": "the Materials Project"}, {"formula": "CuO", "space_group": "C2/c", "share_of_atoms": 0.246, "formation_energy_eV_per_atom": -0.771, "structure_is_from": "the Materials Project"}, {"formula": "Cu3O4", "space_group": "P2_1/c", "share_of_atoms": 0.215, "formation_energy_eV_per_atom": -0.668, "structure_is_by_analogy": true}], "energy_above_that_mixture_meV_per_atom": 79}, "notes_on_the_results": {"notes": ["The crystal's relaxation began in space group Cm with 65 atoms in the primitive cell, and didn't keep that symmetry.", "Through its 2 to 6 O, each Cu shares edges with 0 to 2 Cu and 0 to 4 Sc, and corners with 0 to 6 Cu (Cu–O–Cu 105 to 136°) and 2 to 6 Sc. Through its 6 to 7 O, each Sc shares edges with 0 to 3 Cu and 6 Sc, and corners with 3 to 6 Cu.", "Started from a learned potential's guess instead, DFT relaxes the crystal into another form, which isn't clearly lower.", "No other structure of this formula was found to lie lower.", "The magnetic order is undecided, since the lowest states are too close to rank with confidence.", "Against the structure on which the magnetic orders were first compared, the lowest one's relaxation shifts atoms by up to 0.81 Å."]}, "run_times": {"relaxation_and_ground_state": ["The learned potential PET-MAD, first guess at the structure, which DFT may not use (65 atoms): 40 s on 4 vCPUs (AMD EPYC).", "r²SCAN single point, 61 runs: from 42 s (65 atoms, 60 k-points, light settings) to 36 min (130 atoms, 80 k-points, spin-polarised) on 16 vCPUs (AMD EPYC), summing to 4.8 h.", "r²SCAN single point, 2 runs (130 atoms, spin-polarised): 8.2 min (96 k-points) and 13 min (80 k-points) on 32 vCPUs (AMD EPYC).", "r²SCAN relaxation, 8 runs: from 3.4 min (65 atoms, 75 k-points, 7 steps) to 44 min (130 atoms, 36 k-points, spin-polarised, 14 steps) on 16 vCPUs (AMD EPYC), summing to 86 min.", "r²SCAN relaxation, 3 runs (130 atoms, spin-polarised): from 17 min (60 k-points, 7 steps) to 2.6 h (42 k-points, 40 steps) on 32 vCPUs (AMD EPYC), summing to 3.4 h.", "r²SCAN single point, 2 runs (65 atoms, 60 k-points, spin-polarised, light settings): 4.8 to 11 min each on 16 vCPUs (AMD EPYC).", "r²SCAN single point (65 atoms, 60 k-points, spin-polarised, light settings): 30 min on 32 vCPUs (Intel Xeon).", "r²SCAN single point with band energies (130 atoms, 96 k-points, bands at 109 k-points, spin-polarised): 30 min on 32 vCPUs (Intel Xeon).", "Together these used 257 vCPU-hours."]}}